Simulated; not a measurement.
{"formula": "SrCr2(SeO3)4", "space_group": "P2/m", "property": "magnetic ordering temperature, exchange couplings and magnons", "method": {"name": "r²SCAN+U (U = 1 eV on Cr) fit to collinear orders' energies, with a classical Monte Carlo", "program": "The DFT code and UppASD 6.0.2", "known_error": "On oxides and fluorides with a U it was mostly too low, and came within a quarter of the measured ordering temperature for 7 of 9 in our first test but only 1 of 11 in a second, where it gave 0.1 to 2 times the measured one, and it was far too high for a ferromagnetic iodide."}, "notes": ["These values belong to the calculated collinear order, which may well not be the real one, and another order would have others.", "The couplings are from the energies of collinear orders, with the relaxed crystal held. 15 runs were made, in cells of up to 38 atoms. The k-meshes have 24 to 48 points.", "The model leaves out anisotropy, which can hold a collinear order against a small gain.", "The Curie–Weiss temperature is much rougher than an ordering temperature, and can have the wrong sign where couplings compete.", "A coupling's neighbours are the number of such pairs that an atom of its first site has, on average.", "With the same couplings, quantum spins S would have mean-field and Curie–Weiss temperatures (S + 1)/S times as large as these classical ones.", "With a U the couplings and magnons may still be too strong. Classical spins order too low, which can hide that in the temperature.", "An element's sites are numbered as they come in the structure.", "The remaining notes are on the crystal's structure and ground state.", "In our tests on oxides, the gap in r²SCAN with a U missed measured ones by 0.5 eV on average, and was about as often too wide as too narrow.", "r²SCAN+U can choose the wrong magnetic order, or give one to a crystal that really has none."], "caution": "Some of these results are doubtful; see the notes after them.", "values": {"neel_temperature_K": null, "mean_field_temperature_K": null, "curie_weiss_temperature_K": -22, "model_keeps_the_order": false, "magnon_bandwidth_meV": null, "mean_spins_with_what_they_induce_μB": {"Cr1": 3.0, "Cr2": 3.0}, "chief_couplings": [{"pair": "Cr1–Cr1", "distance_Å": 5.35, "neighbours": 2, "spins": "opposed", "J_meV": -1.36}, {"pair": "Cr1–Cr1", "distance_Å": 7.04, "neighbours": 2, "spins": "opposed", "J_meV": -0.01}, {"pair": "Cr1–Cr1", "distance_Å": 7.09, "neighbours": 2, "spins": "opposed", "J_meV": -0.02}, {"pair": "Cr2–Cr2", "distance_Å": 5.35, "neighbours": 2, "spins": "opposed", "J_meV": -1.69}, {"pair": "Cr1–Cr2", "distance_Å": 5.61, "neighbours": 4, "spins": "half opposed", "J_meV": -0.32}, {"pair": "Cr1–Cr2", "distance_Å": 5.72, "neighbours": 4, "spins": "half opposed", "J_meV": -0.35}]}, "structure": {"cell": {"a": 7.035, "b": 5.348, "c": 7.095, "beta": 91.46}, "sites": [["Sr", "1a", 0, 0, 0], ["Cr", "1c", 0, 0, 0.5], ["Cr", "1e", 0.5, 0.5, 0], ["Se", "2m", 0.4139, 0, 0.7778], ["Se", "2n", 0.2095, 0.5, 0.3951], ["O", "2m", 0.2705, 0, 0.5836], ["O", "2n", 0.4002, 0.5, 0.2577], ["O", "4o", 0.0726, 0.2555, 0.3087], ["O", "4o", 0.3184, 0.236, 0.912]], "relaxed_in": "r²SCAN+U (U = 1 eV on Cr)", "starting_structure": "a guess, made by putting other elements into another crystal's structure, and relaxing or resizing it with learned potentials"}, "ground_state": {"method": "r²SCAN+U", "program": "dft", "energy_above_hull_meV_per_atom": 0, "magnetic_order": "antiferromagnetic"}, "notes_on_the_results": {"notes": ["They are fitted to E = −Σ J e·e over pairs of unit vectors, so a positive J favours parallel spins. There are 7 couplings, out to 7.1 Å, which take in those of longer bonds. Of the couplings, 1 is too small to tell from none, and taken as none. The fit has no separate term for one bond within that reach, at 7.09 Å, so its coupling is either missing or taken in by others. The fit misses the energies by 0.00 meV per spin, where those energies span 4.4 meV per spin.", "All of one atom's couplings add up to: Cr1 +2.79, Cr2 +3.37 meV. In such a sum each counts as positive where it favours this order. In the model, parallel spins lie 4.4 meV per spin above this order, with the structure held.", "Cooled in UppASD, the model ends in a spiral or canted state, 0.11 meV per spin below this order. That gain is 6.6% of the cooled state's energy. In that state the Cr1–Cr2 pairs at 5.61 Å that are parallel in this order have a mean cosine of −0.22, and the Cr1–Cr2 pairs at 5.72 Å that are parallel in this order have a mean cosine of −0.22.", "In a classical Monte Carlo (UppASD) the cooled state orders at 3.5 K, against 13 K in mean field. Since that state isn't the collinear order that was calculated, neither of its temperatures is given as a value. Many other orders have almost the same energy, and the order in which the simulated sample began may only be frozen in, so the Monte Carlo's figure is an upper bound.", "The remaining notes are on the crystal's structure and ground state.", "In rougher runs, whose k-points may differ, another magnetic order lies only 1.8 meV per Cr above the one that is given, and has a gap in r²SCAN+U that is about 0.4 eV narrower."]}, "run_times": {"this_property": ["r²SCAN+U single point, 13 runs (38 atoms, 24 k-points, spin-polarised): 9 to 20 s each on 16 vCPUs (AMD EPYC), summing to 3.4 min.", "r²SCAN+U single point, 2 runs (19 atoms, 48 k-points, spin-polarised): 26 to 29 s each on 4 vCPUs (AMD EPYC).", "UppASD, classical Heisenberg Monte Carlo temperature scan with the model's ground state (4 spins and 24 couplings per cell, supercells of some thousands of spins): 36 s on 16 vCPUs (AMD EPYC).", "Together these used 67 vCPU-minutes."]}}